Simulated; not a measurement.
{"formula": "BaPd(PO4)2", "space_group": "C2/m", "property": "point defect", "of": {"defect": "O vacancy", "site": ["O", "4i", 0.3152, 0, 0.8753]}, "method": {"name": "r²SCAN supercell at one k-point, searched from several starting structures in PBEsol, corrected for its size, and set against HSE06's band edges", "program": "VASP 6.6.1, with our DFT code for the band edges and the permittivity, our DFT code for the search for higher spins, and pydefect 0.10.1 for the correction", "known_error": "Seven anion vacancies' levels were 0.6 eV from measured ones on average; formation energies were 0.5 eV off for Schottky and Frenkel pairs, nearly all in halides, and a like calculation of neutral oxygen vacancies was 0.8 eV off."}, "notes": ["The remaining notes are on the crystal's structure and ground state.", "In our tests on compounds of Rh, Ir, Pd, Pt or Au with oxygen or a halogen, the gap in r²SCAN was typically 30 to 50% narrower than HSE06's, which may itself be too wide."], "caution": "Some of these results are doubtful; see the notes after them.", "structure": {"cell": {"a": 7.972, "b": 5.216, "c": 7.779, "beta": 95.59}, "sites": [["Ba", "2a", 0, 0, 0], ["Pd", "2c", 0, 0, 0.5], ["P", "4i", 0.3747, 0, 0.6963], ["O", "4i", 0.2471, 0, 0.5371], ["O", "4i", 0.3152, 0, 0.8753], ["O", "8j", 0.0098, 0.2577, 0.3118]], "relaxed_in": "r²SCAN", "starting_structure": "a calculated one from the Open Quantum Materials Database"}, "values": {"host_band_gap_eV": 2.6, "stable_charges": [2, 1, 0], "further_charges_may_be_stable": true, "transition_levels": [{"charges": "+2/+1", "above_valence_band_eV": 1.01, "below_conduction_band_eV": 1.6}, {"charges": "+1/0", "above_valence_band_eV": null, "below_conduction_band_eV": null}], "formation_energy_with_fermi_level_at_valence_band_top_eV": {"+2": -0.09, "+1": 0.92, "0": null}, "formation_energy_with_fermi_level_in_mid_gap_eV": 2.22, "growth_for_these_energies": {"chemical_potentials_from_elements_at_0_K_eV": {"O": -0.01}, "in_equilibrium_with": ["solid BaPdP₂O₇ from the Materials Project"]}, "unpaired_electrons": {"+2": 0, "+1": 1, "0": 2}, "capture_of_a_carrier": {"charge_before": 2, "captures": "electron", "zero_phonon_line_eV": 1.6, "relaxation_energy_eV": null, "mean_phonon_energy_meV": null, "huang_rhys_factor": null, "classical_barrier_to_nonradiative_capture_eV": null, "emission_peak_if_radiative_eV": null, "emission_width_at_300_K_eV": null}}, "ground_state": {"method": "r²SCAN", "program": "our DFT code", "energy_above_hull_meV_per_atom": 2, "magnetic_order": "none"}, "notes_on_the_results": {"notes": ["Charges from +2 to 0 were calculated, in a supercell of 96 atoms whose images lie 10.6 Å apart. There, at one mean-value k-point, away from Γ, VASP relaxed eight defect structures with PBEsol, and then, with r²SCAN, the best at each charge that the defect held. A relaxation stops, often at its first step in the second functional, once it is predicted to gain under 4 meV more in the first or 8 meV in the second, and that gain is counted. One that runs out of steps may have up to 50 meV left. The size correction (after Kumagai and Oba) uses a static permittivity of 7.2 to 12.8 by axis. Of three sites it is on the one that is lowest in PBEsol at a charge of +2. Its other charges were started only there, and on another site its levels may differ.", "Aligned by the mean electrostatic potential, HSE06's valence-band top lies 1.03 eV below r²SCAN's, and its conduction-band bottom 0.32 eV above r²SCAN's, whose gap is 1.25 eV with the supercell's settings. Unless it is said below, a deep level stays put while those edges move, so its depth changes by that edge's shift.", "It isn't clear whether one of its orbitals shifts with a band edge from r²SCAN to HSE06, which leaves its donor level (between 0.30 and 0.62 eV below the conduction-band bottom) unsettled.", "At a charge of +2, one O atom nearby moves 1.0 Å towards the site, and then has 2 P at 1.68 Å and 1 Pd at 2.19 Å, while one other O atom moves 0.7 Å. At a charge of +1, with one unpaired electron and 65% of the atoms' spin on one Pd, one O atom nearby moves 1.3 Å towards the site, and then has 2 P at 1.63 Å, while 2 other O atoms move 0.6 to 0.7 Å away from the site. At a charge of 0, with two unpaired electrons and 66% of the atoms' spin on two Pd, one O atom nearby moves 1.3 Å towards the site, and then has 2 P at 1.63 Å, while 2 other O atoms move 0.7 Å away from the site.", "By these energies the crystal can't form from O₂ at 1000 K and 1 bar (−1.10 eV for O), so the growth that needs the least of that gas is taken, whether or not it is the best.", "Where a closed shell's last filled and first empty orbitals lay close in energy and were at least partly localised, our DFT code relaxed it in r²SCAN both without spin and as a triplet. For the charge of 0, where they lay 0.24 eV apart, the triplet was then relaxed in VASP too, and there it lies 0.20 eV lower than the closed shell, and so takes its place. No state with opposed spins and no net moment was sought.", "At a charge of +2 the defect can capture an electron from the conduction-band bottom, which frees 1.60 eV. The energy that the atoms then give to phonons is uncertain, since before they move the captured carrier may lie partly in a band, so it isn't given, and nor is what follows from it. Any error in HSE06's gap passes into these energies. The electron is taken from its band's edge, though by this method it first traps itself in this crystal, by 0.48 eV, which would lower the zero-phonon line by as much.", "This method has missed carriers that trap themselves on low-spin Co in its oxides, so it may miss one on Pd here, and a level near a band edge may in truth be deeper. No run was made at a negative charge, since the search stops where PBEsol shows no level of the defect's own for more electrons, so such a state isn't ruled out.", "These numbers aren't settled, and are only for information. With the Fermi level at the valence-band top, the formation energy came out at 2.90 eV at a charge of 0. Counted from the valence-band top, the runs put the level (+1/0) at 1.98 eV.", "With the Fermi level less than 0.05 eV above the valence-band top its energy is below zero, so it would form until it had pushed the Fermi level back.", "The level (+2/+1) lies inside r²SCAN's own valence band, and would leave the gap if it moved with that edge to HSE06's. Each charge's spin was chosen at a k-point that splits degenerate levels, and in PBEsol unless another came close there or a triplet was run as above, so a higher one may be the true one. Only the nearest neighbours are listed, so longer bonds may be left out. In such a compound of Pd, HSE06's gap may be too wide as well as too narrow, and the levels' depths err with it. The edges' error also passes into the formation energies of charged states, and of those with a shallow or localised carrier."]}, "run_times": {"this_property": ["Our DFT code, r²SCAN single point (12 atoms, 64 k-points): 9 s on 4 vCPUs (Intel Xeon).", "Our DFT code, HSE06 single point with band energies (12 atoms, 108 k-points, bands at 9 k-points): 4.3 min on 16 vCPUs (Intel Xeon).", "Our DFT code, r²SCAN single point with band energies (12 atoms, 108 k-points, bands at 4 k-points): 15 s on 4 vCPUs (Intel Xeon).", "Our DFT code, r²SCAN DFPT Γ-point phonons, permittivity and Born charges with their ground state (12 atoms, 96 k-points, further k-points of its own for the field's response): 31 s on 16 vCPUs (Intel Xeon).", "pydefect, finite-size charge corrections, 10 runs: 2 to 4 s each on 4 vCPUs, summing to 24 s.", "Our DFT code, r²SCAN relaxation of a supercell's atoms, to compare its spins, 2 runs (95 atoms, 1 k-point): 3.4 min (3 steps) and 15 min (spin-polarised, 7 steps) on 4 vCPUs (Intel Xeon).", "Its runs, timed or not, include those on the perfect crystal, and any on an element, but not those behind its hull of competing phases."]}}